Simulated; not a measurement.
{"formula": "Bi5O7(NO3)", "space_group": "P2_1/c", "property": "relaxed structure and formation energy", "method": {"name": "r²SCAN", "program": "dft", "known_error": "On oxides and halides in our tests, it missed measured formation enthalpies by 0.07 eV per atom and volumes by 1% on average. Its competing phases and elements may have used any of our builds. Put on one zero, their energies agreed within 0.13 meV per atom in nine of ten, but about one magnetic run in fifty ended in another state."}, "notes": ["A learned potential took the relaxation's first steps, and DFT finished it. No distortion of lower symmetry was looked for, except any that an order of spins or orbitals brings, so the crystal may be unstable against one.", "The values with spin–orbit coupling rest on a further run, with no atom moved. All the others leave it out. In our tests on four compounds of Pb, formation energies lay 0.12 eV per atom below measured enthalpies on average without the coupling, and 0.03 below with it.", "The hull is built from a list of measured and predicted phases of these elements, in the same method. Most of those were relaxed by a learned potential and then loosely by DFT, which in a few left the potential's cell as it was.", "Without spin–orbit coupling, which lowers free atoms of Tl, Pb, Bi and Po, the cohesive energy is too high.", "A label such as Bi1 counts that element's sites, in the structure's order.", "The formation energy is relative to rhombohedral Bi, N₂ molecules and O₂ molecules.", "Our list of phases has no other structure of this formula, so none was compared."], "values": {"formation_energy_eV_per_atom": -1.12, "energy_above_hull_meV_per_atom": 0, "cohesive_energy_eV_per_atom": 3.91, "band_gap_eV": 3.06, "gap_is_direct": false, "least_direct_gap_eV": 3.12, "density_g_per_cm3": 7.6, "volume_Å3_per_atom": 16.65, "magnetic_order": "none", "formation_energy_with_spin_orbit_eV_per_atom": -0.987, "band_gap_with_spin_orbit_eV": 3.0, "least_direct_gap_with_spin_orbit_eV": 3.06, "dimensions_of_bonding": 3, "is_polar": false, "nearest_neighbours_Å": {"N–O": 1.24, "Bi–O": 2.06}, "neighbours": {"Bi1": "6 O (5 at 2.10 to 2.58 and 1 at 2.96 Å)", "Bi2": "4 O (3 at 2.06 to 2.16 and 1 at 2.85 Å) [BiO₃ trigonal pyramid; 2 more O at 3.35 to 3.38 Å]", "Bi3": "7 O (5 at 2.19 to 2.38 and 2 at 3.00 to 3.01 Å) [1 more O at 3.14 Å]", "Bi4": "7 O (3 at 2.13 to 2.15 and 4 at 2.78 to 2.97 Å) [BiO₃ trigonal pyramid; 1 more O at 3.51 Å]", "Bi5": "4 O (3 at 2.10 to 2.16 and 1 at 2.46 Å) [BiO₄, all to one side, with angles of 74 to 153°]", "N": "3 O (1 at 1.24, 1 at 1.26 and 1 at 1.27 Å)", "O1": "1 N at 1.27 Å and 2 Bi at 2.85 and 2.96 Å", "O2": "1 N at 1.24 Å", "O3 and O5": "4 Bi (3 at 2.10 to 2.35 and 1 at 2.95 to 3.01 Å)", "O4": "1 N at 1.26 Å and 1 Bi at 2.97 Å (N–O–Bi 130°)", "O6": "3 Bi (1 at 2.06, 1 at 2.27 and 1 at 2.58 Å, the nearest two 132° apart)", "O7": "3 Bi (1 at 2.15, 1 at 2.16 and 1 at 2.37 Å)", "O8": "3 Bi (1 at 2.12, 1 at 2.16 and 1 at 2.46 Å, the nearest two 138° apart)", "O9": "4 Bi (3 at 2.13 to 2.38 and 1 at 2.78 Å)", "O10": "4 Bi (2 at 2.09 to 2.10 and 2 at 2.89 to 3.00 Å, the nearest two 132° apart)"}, "shortest_distances_of_other_pairs_Å": {"Bi–Bi": 3.47}, "lowest_mixture_of_other_formulas": [{"formula": "Bi2O3", "space_group": "P2_1/c", "share_of_atoms": 0.625, "formation_energy_eV_per_atom": -1.284, "structure_is_from": "the Materials Project"}, {"formula": "BiO(NO3)", "space_group": "Pcca", "share_of_atoms": 0.375, "formation_energy_eV_per_atom": -0.744, "structure_is_by_analogy": true}], "energy_above_that_mixture_meV_per_atom": -39}, "measured": ["Measured at 210 K: a = 8.585 Å, b = 23.385 Å, c = 5.542 Å and β = 108.10° (Zeitschrift für Kristallographie - New Crystal Structures 219, 91, 2004; COD 8100096). The relaxed volume is 0.8% larger. In the measured cell, the relaxed fractional coordinates put every atom within 0.11 Å of its measured place.", "Measured: volume 16.52 Å³/atom (210 K, diffraction)."], "structure": {"cell": {"a": 8.644, "b": 23.362, "c": 5.559, "beta": 108.34}, "sites": [["Bi", "4e", 0.0013, 0.2014, 0.1984], ["Bi", "4e", 0.3018, 0.5613, 0.4132], ["Bi", "4e", 0.3476, 0.6879, 0.905], ["Bi", "4e", 0.3478, 0.189, 0.8778], ["Bi", "4e", 0.3622, 0.0615, 0.4013], ["N", "4e", 0.0035, 0.0741, 0.6867], ["O", "4e", 0.0692, 0.6105, 0.9789], ["O", "4e", 0.0685, 0.5302, 0.7821], ["O", "4e", 0.145, 0.7453, 0.6602], ["O", "4e", 0.1496, 0.083, 0.8171], ["O", "4e", 0.1596, 0.234, 0.6006], ["O", "4e", 0.2525, 0.641, 0.529], ["O", "4e", 0.3986, 0.1455, 0.5705], ["O", "4e", 0.4579, 0.5291, 0.7729], ["O", "4e", 0.4805, 0.7427, 0.7164], ["O", "4e", 0.4877, 0.5968, 0.2937]], "relaxed_in": "r²SCAN", "before_relaxation": {"source": "a measured one from the Crystallography Open Database", "space_group": "P2_1/c", "cell": {"a": 8.585, "b": 23.385, "c": 5.542, "beta": 108.1}, "sites": [["Bi", "4e", 0.0028, 0.2011, 0.2062], ["Bi", "4e", 0.3045, 0.561, 0.4115], ["Bi", "4e", 0.3473, 0.6874, 0.9013], ["Bi", "4e", 0.3477, 0.1885, 0.8848], ["Bi", "4e", 0.358, 0.0614, 0.4057], ["N", "4e", 0.0027, 0.0748, 0.705], ["O", "4e", 0.0662, 0.6109, 0.9684], ["O", "4e", 0.07, 0.5298, 0.775], ["O", "4e", 0.144, 0.7443, 0.6565], ["O", "4e", 0.1542, 0.082, 0.837], ["O", "4e", 0.1619, 0.2345, 0.6077], ["O", "4e", 0.2581, 0.6411, 0.5234], ["O", "4e", 0.393, 0.1461, 0.5675], ["O", "4e", 0.4621, 0.5284, 0.7705], ["O", "4e", 0.4813, 0.7423, 0.7092], ["O", "4e", 0.4921, 0.5966, 0.2889]]}}, "notes_on_the_results": {"notes": ["Through its 4 to 7 O, each Bi shares edges with 1 to 8 Bi, and corners with 3 to 6 Bi and 0 to 1 N. Through its 3 O, N shares corners with 3 Bi.", "The relaxed crystal is itself among the listed phases, one from the Materials Project, and the Materials Project or the COD lists a sample in its space group.", "No moments survive from a start with parallel spins.", "The band gap is indirect, from a point near k = (0.11, 0, 0.45) to the zone-boundary point k = (0.5, 0, 0). The least direct gap lies at the zone-boundary point k = (0.5, 0, 0). Here k is in the reciprocal axes of the conventional cell.", "Without spin–orbit coupling, a wide gap in r²SCAN of an oxide of Bi is typically within about 10% of the measured edge of absorption."]}, "run_times": {"relaxation_and_ground_state": ["The learned potential PET-MAD, first guess at the structure, which DFT may not use (64 atoms): 19 s on 4 vCPUs (Intel Xeon).", "r²SCAN single point, 2 runs (64 atoms): 17 s (10 k-points) and 67 s (12 k-points, spin-polarised) on 16 vCPUs (AMD EPYC).", "r²SCAN relaxation, 2 runs (64 atoms): 60 s (40 k-points, 2 steps) and 88 s (12 k-points, 11 steps) on 16 vCPUs (AMD EPYC).", "r²SCAN single point with band energies, 3 runs (64 atoms, 12 k-points): from 26 s (bands at 11 k-points) to 60 s (bands at 49 k-points) on 16 vCPUs (AMD EPYC), summing to 2.2 min.", "r²SCAN+SOC single point with band energies (64 atoms, 10 k-points, bands at 14 k-points): 1.9 min on 16 vCPUs (AMD EPYC).", "Together these used 2.1 vCPU-hours."]}}